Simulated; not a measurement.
{"formula": "KWF6", "space_group": "Immm", "property": "relaxed structure and formation energy", "method": {"name": "r²SCAN+U (U = 3 eV on W)", "program": "dft", "known_error": "On oxides and halides with a U in our tests, it missed measured formation enthalpies by 0.03 eV per atom and volumes by 1% on average. Its competing phases and elements may have used any of our builds. Put on one zero, their energies agreed within 0.13 meV per atom in nine of ten, but about one magnetic run in fifty ended in another state."}, "notes": ["A learned potential took the relaxation's first steps, and DFT finished it. No distortion of lower symmetry was looked for, except any that an order of spins or orbitals brings, so the crystal may be unstable against one.", "The values with spin–orbit coupling rest on a further run, with no atom moved and the spins started along c. All the others leave it out.", "The hull is built from a list of measured and predicted phases of these elements, in the same method. Most of those were relaxed by a learned potential and then loosely by DFT, which in a few left the potential's cell as it was.", "The energies of the metals with a U, and of O₂, F₂ and Cl₂, each have a shift that is fitted to measured formation enthalpies.", "In our tests on fluorides of Cr and Co, the method favoured the metal's higher valence by about 0.2 eV per metal atom, which bears on the energy above the hull.", "A label such as F1 counts that element's sites, in the structure's order.", "The formation energy is relative to bcc K, W's fitted energy and F₂'s fitted energy.", "The formation energy isn't corrected for spin–orbit coupling.", "The gap in r²SCAN+U may be too narrow, but a U on Mo or W can also open a gap in a crystal that is really a metal.", "The magnetic orders were compared without spin–orbit coupling, which is strong on W, and can change which is lowest.", "r²SCAN+U can choose the wrong magnetic order, or give one to a crystal that really has none.", "A U can give moments to a compound with one d electron that really has none, as it does the metal SrVO₃, and VO₂, whose ions really pair.", "With a U, an order of the d orbitals can distort a crystal far more than it really does."], "caution": "Some of these results are doubtful; see the notes after them.", "values": {"formation_energy_eV_per_atom": -2.927, "energy_above_hull_meV_per_atom": 20, "band_gap_eV": 1.98, "gap_is_direct": true, "least_direct_gap_eV": 1.98, "density_g_per_cm3": 2.99, "volume_Å3_per_atom": 23.42, "magnetic_order": "ferromagnetic", "kind_of_order_is_decided_in_this_method": false, "net_moment_μB_per_formula_unit": 1.0, "band_gap_with_spin_orbit_eV": 1.97, "dimensions_of_bonding": 3, "is_polar": false, "nearest_neighbours_Å": {"W–F": 1.89, "K–F": 2.61}, "neighbours": {"K": "6 F (2 at 2.61 and 4 at 2.66 Å) [KF₆ octahedron]", "W": "6 F (4 at 1.89 and 2 at 1.92 Å) [WF₆ octahedron, angles 87 to 93°]", "F1": "1 W at 1.92 Å and 1 K at 2.61 Å", "F2": "1 W at 1.89 Å and 1 K at 2.66 Å"}, "lowest_mixture_of_other_formulas": [{"formula": "K2WF7", "space_group": "P2_1/c", "share_of_atoms": 0.625, "formation_energy_eV_per_atom": -3.019, "structure_is_by_analogy": true}, {"formula": "WF6", "space_group": "Pnma", "share_of_atoms": 0.292, "formation_energy_eV_per_atom": -2.807, "structure_is_from": "the Materials Project"}, {"formula": "WF3", "space_group": "R-3c", "share_of_atoms": 0.083, "formation_energy_eV_per_atom": -2.493, "structure_is_from": "our own calculations"}], "energy_above_that_mixture_meV_per_atom": -14}, "measured": ["Measured on KWF6 (phase not stated): formation enthalpy -2224 kJ/mol (single crystal).", "Measured on KWF6 (phase not stated): formation enthalpy -2224 kJ/mol, or -2.881 eV/atom (single crystal)."], "structure": {"cell": {"a": 6.295, "b": 6.567, "c": 9.064}, "sites": [["K", "2a", 0, 0, 0], ["W", "2c", 0.5, 0.5, 0], ["F", "4i", 0, 0, 0.288], ["F", "8n", 0.2938, 0.2905, 0]], "relaxed_in": "r²SCAN+U (U = 3 eV on W)", "before_relaxation": {"source": "a calculated one, made by putting other elements into a structure from the Materials Project or the Crystallography Open Database and relaxing it with the learned potential PET-OMat", "space_group": "Fm-3m", "cell": {"a": 9.23}, "sites": [["K", "4a", 0, 0, 0], ["W", "4b", 0.5, 0.5, 0.5], ["F", "24e", 0.2898, 0, 0]]}}, "notes_on_the_results": {"notes": ["The lowest orders that were compared lie within 1 meV per magnetic atom of each other, so in this method the crystal would order only below about 10 K, if at all, unless other pairs of spins couple more strongly.", "The crystal's relaxation began in space group Fm-3m with 8 atoms in the primitive cell, and didn't keep that symmetry.", "The crystal lies 20 meV per atom above another structure of this formula, one built by analogy with a form of KCrF₆, in space group P-1. That structure has a formation energy of −2.947 eV per atom and 14.8 Å³ per atom, and is listed with 8 atoms in its primitive cell. On its own mesh of k-points, that structure's gap is 2.0 eV in r²SCAN+U (a full calculation may find another magnetic order, and a gap that differs by about 1 eV).", "The magnetic order is undecided, since the lowest states are too close to rank with confidence.", "Occupations of the d shells' natural orbitals, out of 1 for each spin, with U = 3 eV on W: W, majority 0.97, 0.32, 0.31, 0.25, 0.24 and minority 0.30 × 2, 0.23, 0.22, 0.19.", "The electrons with a U may settle in several states, and this is the lowest that a search found in this cell. The orbitals with a U have less symmetry than the starting structure, and the atoms were free to follow.", "The band gap is direct, at the zone-boundary point k = (0, 0, 1). Both edges of the gap belong to the majority spin. Here k is in the reciprocal axes of the conventional cell."]}, "run_times": {"relaxation_and_ground_state": ["r²SCAN+U single point (8 atoms, 4×4×4 k-mesh, spin-polarised): 13 s on 4 vCPUs (Intel Xeon).", "r²SCAN+U search for the lowest filling of the orbitals, 3 runs (8 atoms, 16 k-points, spin-polarised, light settings): 9 s to 2.0 min each on 4 vCPUs (Intel Xeon), summing to 3.5 min.", "r²SCAN+U single point, 15 runs: from 7 s (8 atoms, 48 k-points, light settings) to 21 s (16 atoms, 32 k-points, spin-polarised, light settings) on 4 vCPUs (Intel Xeon), summing to 3.5 min.", "r²SCAN+U relaxation, 3 runs (8 atoms, spin-polarised): from 16 s (48 k-points, 2 steps) to 96 s (48 k-points, 16 steps) on 4 vCPUs (Intel Xeon), summing to 2.5 min.", "r²SCAN+U relaxation, 2 runs (spin-polarised, 2 steps): 12 s (8 atoms, 192 k-points) and 12 s (16 atoms, 96 k-points) on 16 vCPUs (Intel Xeon).", "r²SCAN+U single point with band energies (8 atoms, 192 k-points, bands at 76 k-points, spin-polarised): 12 s on 16 vCPUs (Intel Xeon).", "r²SCAN+U single point with band energies, 2 runs (8 atoms, spin-polarised): 14 s (192 k-points, bands at 4 k-points) and 17 s (45 k-points, bands at 11 k-points) on 4 vCPUs (Intel Xeon).", "r²SCAN+U+SOC single point with band energies (8 atoms, 45 k-points, bands at 11 k-points): 44 s on 4 vCPUs (Intel Xeon).", "Together these used 53 vCPU-minutes."]}}